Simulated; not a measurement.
{"formula": "CsRb2Mo3F12", "space_group": "R-3m", "property": "orbital make-up of the electronic states", "method": {"name": "r²SCAN+U (U = 2.7 eV on Mo), with Löwdin's projections of the states", "program": "our DFT code", "known_error": "In our tests on eleven compounds of Cr to Ni, VASP's U, which acts on other orbitals than our DFT code's, gave the d states 1 to 9 points more of the valence edge, in one made the lowest empty state another band's, and moved the d states' centre up by up to 0.4 eV and the anion's p down by up to 0.6 in the five where those were compared, while another choice of orbitals often changes a share by 10 to 60% of itself."}, "notes": ["Our DFT code projects the states on free atoms' orbitals, made orthogonal by Löwdin's method, and our own script averages over energy, so counts and shares are approximate.", "A shell's centre is the mean energy of the middle 80% of its filled states, over all its element's atoms, and its marks are the means around their 10% and 90% points. Its count includes its share of the bonds, so a formally empty shell has one too.", "What a shell has below the lowest energy that is counted, as in the 2s bands of N, O and F, is left out, so its count can be short.", "Energies are from the valence-band top, and states are counted down to −12 eV, or −17 for Cs 5p and Rb 4p. A shell may have gaps between its marks, so its centre is a mean and needn't be a level. Weight in a distant band can pull a mark far out, and the centre too.", "The U lowers the filled states of the shell that it acts on and raises the empty ones, so these figures depend on its size.", "The shares of the highest filled and the lowest empty state are means over any states that are degenerate with them. Those within 0.3 eV can differ, since a flatter band nearby can outweigh that state.", "The rest of the states lies in shells that aren't named, such as most elements' outer s, or in no orbital, as between the atoms. Most metals' empty p shells aren't projected on, so their neighbours' counts and shares take in part of that weight.", "The empty d shell of Cs isn't projected on, so the other atoms' shares take in part of that weight.", "These states are calculated without spin–orbit coupling, which would split Cs 5p and Rb 4p.", "The remaining notes are on the crystal's structure and ground state.", "The gap in r²SCAN+U may be too narrow, but a U on Mo or W can also open a gap in a crystal that is really a metal.", "r²SCAN+U can choose the wrong magnetic order, or give one to a crystal that really has none."], "caution": "The crystal's structure or ground state is in some doubt; see the notes after the results.", "structure": {"cell": {"a": 7.795, "c": 19.344}, "sites": [["Cs", "3a", 0, 0, 0], ["Rb", "6c", 0, 0, 0.3728], ["Mo", "9d", 0.5, 0, 0.5], ["F", "18h", 0.1307, 0.8693, 0.145], ["F", "18h", 0.1351, 0.8649, 0.7312]], "relaxed_in": "r²SCAN+U (U = 2.7 eV on Mo)", "starting_structure": "a calculated one from the Alexandria database"}, "values": {"filled_shells": {"Cs 5p": {"electrons_per_atom": 6.0, "centre_eV": -6.68, "lower_mark_eV": -7.2, "upper_mark_eV": -4.6}, "Rb 4p": {"electrons_per_atom": 6.0, "centre_eV": -9.75, "lower_mark_eV": -9.8, "upper_mark_eV": -9.7}, "Mo 4d": {"electrons_per_atom": 3.8, "centre_eV": -2.78, "lower_mark_eV": -6.6, "upper_mark_eV": -0.1}, "F 2p": {"electrons_per_atom": 5.7, "centre_eV": -4.45, "lower_mark_eV": -6.5, "upper_mark_eV": -2.8}}, "shares_within_0.3_eV_of_the_valence_band_top_percent": {"Mo 4d": 62, "F 2p": 34, "the rest": 3}, "shares_within_0.3_eV_of_the_conduction_band_bottom_percent": {"Mo 4d": 74, "F 2p": 9, "the rest": 17}, "shares_of_the_highest_filled_state_percent": {"Mo 4d": 62, "F 2p": 35, "the rest": 4}, "shares_of_the_lowest_empty_state_percent": {"Mo 4d": 79, "F 2p": 9, "the rest": 12}, "other_spins_edge_below_the_valence_band_top_eV": 2.72, "other_spins_edge_above_the_conduction_band_bottom_eV": 0.28, "top_and_bottom_have_opposite_spins": false}, "ground_state": {"method": "r²SCAN+U", "program": "our DFT code", "energy_above_hull_meV_per_atom": 28, "magnetic_order": "ferromagnetic", "kind_of_order_is_decided_in_this_method": false}, "notes_on_the_results": {"notes": ["The highest energy at which Cs 5p holds most of the states is −6.77 eV, with no empty range between that and the next filled states. The highest energy at which Rb 4p holds most of the states is −9.67 eV, and the next band begins 2.05 eV above that.", "The remaining notes are on the crystal's structure and ground state.", "The magnetic order is undecided, since the lowest states are too close to rank with confidence.", "The gap depends on the order: in r²SCAN+U and on the same k-points, another state, with a net moment of 3.0 μB per formula unit, has a gap that is 0.18 eV narrower."]}, "run_times": {"this_property": ["Our DFT code, r²SCAN+U single point with density of states (18 atoms, 4×4×4 k-mesh, 9×9×9 k-mesh for the density of states, spin-polarised): 71 s on 16 vCPUs (Intel Xeon)."]}}